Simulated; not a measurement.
{"formula": "CaMo6S8", "space_group": "R-3", "property": "surface energy and work function", "of": {"face": "(1 1 -2 0)", "termination": "S, with S at 1.16 Å beneath it as cut"}, "method": {"name": "r²SCAN on a slab", "program": "dft", "known_error": "In our r²SCAN tests, work functions were 0.2 eV too low on average and up to 0.7 (37 faces of 16 crystals), and five elements' mean surface energies within 21% of measurement; compounds' are untested."}, "notes": ["The surface stress is rough: in our test on one face of a metal, it went from 0.8 to 1.9 N/m with the mesh and the thickness.", "The cut isn't flat, but goes round some atoms.", "The cut breaks 6.6 Ca–S (3.10 Å), 6.6 Mo–S (2.59 Å) and 3.3 Mo–Mo (3.28 Å) bonds per nm², for the two new faces together.", "The slab is bare and stoichiometric. A learned potential (PET-OMat) chose its cut and starting positions, from which r²SCAN relaxed it. A reconstruction may have been missed, and no other thickness was tried."], "structure": {"cell": {"a": 9.242, "c": 11.374}, "sites": [["Ca", "3a", 0, 0, 0], ["Mo", "18f", 0.0158, 0.1728, 0.4024], ["S", "6c", 0, 0, 0.2396], ["S", "18f", 0.0068, 0.3777, 0.251]], "relaxed_in": "r²SCAN", "starting_structure": "a calculated one from the Materials Project", "slab": {"atoms": 45, "thickness_A": 13.9, "surface_cell": {"a": 6.55, "b": 9.27, "gamma": 89.7}}}, "values": {"surface_energy_J_per_m2": 0.52, "work_function_eV": 5.28, "tensile_surface_stress_averaged_over_directions_N_per_m": 0.9, "outer_atoms_move_out_from_slab_middle_A": {"S": 0.1}}, "ground_state": {"method": "r²SCAN", "program": "dft", "energy_above_hull_meV_per_atom": 0, "magnetic_order": "none"}, "notes_on_the_results": {"notes": ["The remaining notes are on the crystal's structure and ground state.", "The ground state's Fermi level lies about 0.3 eV below a gap of about 1.3 eV, with 2 holes between them for every 15 atoms."]}, "run_times": {"this_property": ["The learned potential PET-OMat, first guess at the structure, which DFT may not use (15 atoms): 9 s on 4 vCPUs (Intel Xeon).", "The learned potential PET-OMat, screening and relaxations of candidate slabs, 3 runs (at most 112 atoms): from 83 s (1 face) to 5.6 min (16 faces) on 16 vCPUs, summing to 8.8 min.", "r²SCAN relaxation in a fixed cell, 4 runs (cell with vacuum): from 82 s (45 atoms, 24 k-points, 8 steps) to 2.0 min (30 atoms, 36 k-points, 11 steps) on 16 vCPUs (AMD EPYC), summing to 6.3 min.", "r²SCAN single point, 8 runs: from 38 s (15 atoms, 810 k-points) to 1.9 min (30 atoms, 450 k-points) on 16 vCPUs (AMD EPYC), summing to 10 min.", "Together these used 6.7 vCPU-hours.", "These runs were for 4 cuts of its faces together."]}}